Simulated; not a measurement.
{"formula": "RbLiSnSb2", "space_group": "I-4m2", "property": "band gap", "method": {"name": "HSE06, without phonons or spin–orbit coupling, but for the values that name the coupling", "program": "dft", "known_error": "In our tests on 27 semiconductors to which it gave under 1 eV, HSE06 missed the measured gap by 0.2 eV on average."}, "notes": ["HSE06's band edges were sought on its k-mesh, at points where the ground state's bands lie at or near their edges, and where its own levels pointed to a narrower gap. So a place that symmetry doesn't fix is usually taken from those bands, and is only rough.", "The change that spin–orbit coupling makes to the gap is from HSE06 made self-consistent with it.", "In our tests on 16 gaps under 4 eV, HSE06 with the coupling was 0.2 eV narrower than measured on average, and it can be 1 eV narrower in an ionic crystal.", "Coordinates of k are in the reciprocal axes of the conventional cell."], "caution": "Some of these results are doubtful; see the notes after them.", "values": {"band_gap_eV": 0.12, "gap_type": "indirect", "valence_top_at": "near k = (0.28, 0, 1)", "conduction_bottom_at": "Γ", "least_direct_gap_eV": 0.23, "least_direct_gap_at": "Γ", "band_gap_with_spin_orbit_eV": 0.0}, "structure": {"cell": {"a": 4.522, "c": 15.362}, "sites": [["Rb", "2a", 0, 0, 0], ["Li", "2c", 0, 0.5, 0.25], ["Sn", "2d", 0, 0.5, 0.75], ["Sb", "4e", 0, 0, 0.3661]], "relaxed_in": "r²SCAN+rVV10", "starting_structure": "a calculated one from the Alexandria database"}, "ground_state": {"method": "r²SCAN+rVV10", "program": "dft", "energy_above_hull_meV_per_atom": 0, "band_gap_eV": 0.0, "band_gap_with_spin_orbit_eV": 0.0, "magnetic_order": "none"}, "notes_on_the_results": {"notes": ["With the coupling, any gap is under 0.05 eV.", "The remaining notes are on the crystal's structure and ground state.", "The crystal's relaxation moved far from the starting structure.", "The ground state's bands, in r²SCAN+rVV10, touch or overlap only slightly, and that functional can close a real gap."]}, "run_times": {"this_property": ["HSE06 single point with band energies, 3 runs (5 atoms, 147 k-points): from 10 s to 23 s (both of those: bands at 3 k-points) on 16 vCPUs, summing to 55 s.", "HSE06+SOC single point with band energies (5 atoms, 147 k-points, bands at 2 k-points): 86 s on 16 vCPUs (AMD EPYC).", "Together these used 38 vCPU-minutes."]}}